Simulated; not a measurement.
{"formula": "Gd2Cu(SO4)2(TeO3)2", "space_group": "P-1", "property": "Mössbauer parameters", "of": {"nucleus": "155Gd"}, "method": {"name": "r²SCAN", "program": "dft", "known_error": "In our tests its isomer shifts missed 17 measured ones by 0.02 mm/s on average, of a range of 0.7."}, "notes": ["The parameters are for atoms at rest. Velocities are for the γ ray of 86.5 keV. They are calculated without the U, on the structure and in the magnetic order that r²SCAN+U gave. The coupling is eQVzz, for the ground level's tabulated quadrupole moment Q of +1270 mb (Stone, IAEA, INDC(NDS)-0833, 2021).", "The isomer shift is against a source in SmPd₃, from the density at the nucleus by a straight line that is fitted to the measured shifts of 17 sites. Thirteen of those sites are in closely related silicides, and none is in an oxide. In our tests on three metals, Vzz was 0.4 to 1.6 times the measured one.", "Spin–orbit coupling is left out, which can move the gradients at and beside Gd and Te. In our tests it moved some heavy elements' by next to nothing, and Bi's in Bi₂Se₃ by over half.", "The gradients are those of the magnetic state, whose order, uneven filling of the orbitals or slight distortion can give a site a gradient or an asymmetry that the structure's symmetry forbids.", "Where the asymmetry is near 1, the signs and Vzz's axis say little.", "The remaining notes are on the crystal's structure and ground state.", "In our tests on ten oxides and oxychlorides of divalent Cu, the gap in r²SCAN with a U missed measured ones by 0.4 eV on average, and was from 1.0 too narrow to 0.4 too wide.", "r²SCAN+U can choose the wrong magnetic order, or give one to a crystal that really has none."], "caution": "The crystal's structure or ground state is in some doubt; see the notes after the results.", "structure": {"cell": {"a": 5.196, "b": 7.909, "c": 8.196, "alpha": 62.34, "beta": 74.11, "gamma": 85.33}, "sites": [["Gd", "2i", 0.0688, 0.2503, 0.5198], ["Cu", "1a", 0, 0, 0], ["Te", "2i", 0.4914, 0.7299, 0.1512], ["S", "2i", 0.2547, 0.7459, 0.7531], ["O", "2i", 0.1376, 0.747, 0.9361], ["O", "2i", 0.1465, 0.584, 0.7437], ["O", "2i", 0.1794, 0.9194, 0.5944], ["O", "2i", 0.2534, 0.928, 0.1543], ["O", "2i", 0.258, 0.5614, 0.3865], ["O", "2i", 0.2717, 0.1865, 0.7593], ["O", "2i", 0.4516, 0.2611, 0.2816]], "relaxed_in": "r²SCAN+U (U = 3 eV on Cu)", "starting_structure": "a measured one from the Crystallography Open Database"}, "values": {"sites": {"Gd": {"isomer_shift_mm_per_s": 0.59, "quadrupole_coupling_mm_per_s": 2.82, "Vzz_1e21_V_per_m2": 6.41, "asymmetry": 0.82, "Vzz_axis": "at 50° to its shortest bond (to O)"}}}, "ground_state": {"method": "r²SCAN+U", "program": "dft", "energy_above_hull_meV_per_atom": 0, "magnetic_order": "ferromagnetic", "kind_of_order_is_decided_in_this_method": false}, "notes_on_the_results": {"notes": ["No hyperfine field is given, since in our tests at Eu and Gd its contact part was 3 to 8 times the whole measured field.", "The remaining notes are on the crystal's structure and ground state.", "The magnetic order is undecided, since the lowest states are too close to rank with confidence.", "The gap depends on the order: in r²SCAN+U and on the same k-points, another state, with opposed spins and no net moment, has a gap that is 0.26 eV wider.", "The electrons with a U may settle in several states, and this is the lowest that a search found in this cell."]}, "run_times": {"this_property": ["r²SCAN single point, 2 runs (21 atoms, spin-polarised): 29 s (45 k-points) and 72 s (140 k-points) on 16 vCPUs (AMD EPYC).", "r²SCAN single point with electric field gradients (21 atoms, 140 k-points, spin-polarised): 67 s on 16 vCPUs (AMD EPYC).", "Together these used 45 vCPU-minutes."]}}